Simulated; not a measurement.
{"formula": "TaMo3B2C2", "space_group": "Amm2", "property": "orbital make-up of the electronic states", "method": {"name": "r²SCAN, with Löwdin's projections of the states", "program": "our DFT code", "known_error": "In our tests on 61 crystals, our DFT code and VASP agreed within 0.05 eV on a centre and 1 point on a share nine times in ten, but another choice of orbitals often changes a share by 10 to 60% of itself, and typically moves a centre by 0.1 eV, or by 0.3 for an early metal's d and 0.7 for a metal's p."}, "notes": ["Our DFT code projects the states on free atoms' orbitals, made orthogonal by Löwdin's method, and our own script averages over energy, so counts and shares are approximate.", "A shell's centre is the mean energy of the middle 80% of its filled states, over all its element's atoms, and its marks are the means around their 10% and 90% points. Its count includes its share of the bonds, so a formally empty shell has one too.", "Energies are from the Fermi level, and states are counted down to −17 eV. A shell may have gaps between its marks, so its centre is a mean and needn't be a level. Weight in a distant band can pull a mark far out, and the centre too.", "Densities of states are of both spins, and are converged to about 5%, except beside narrow peaks and in dips. Those at the Fermi level are averaged over about 0.1 eV, so beside a steep edge they take in its tail.", "The rest of the states lies in shells that aren't named, such as most elements' outer s, or in no orbital, as between the atoms. Most metals' empty p shells aren't projected on, so their neighbours' counts and shares take in part of that weight.", "These states are calculated without spin–orbit coupling, which would split Ta 5d."], "values": {"filled_shells": {"Ta 5d": {"electrons_per_atom": 3.7, "centre_eV": null, "lower_mark_eV": null, "upper_mark_eV": -1.1}, "Mo 4d": {"electrons_per_atom": 5.1, "centre_eV": -4.01, "lower_mark_eV": -8.5, "upper_mark_eV": -1.0}, "B 2p": {"electrons_per_atom": 2.4, "centre_eV": -5.4, "lower_mark_eV": null, "upper_mark_eV": -2.9}, "C 2p": {"electrons_per_atom": 3.3, "centre_eV": -4.98, "lower_mark_eV": -7.1, "upper_mark_eV": -1.9}}, "states_at_the_fermi_level_per_eV_per_atom": 0.25, "mean_states_per_eV_per_atom_in_ranges_from_the_fermi_level": {"−1.5 to 0 eV": 0.35, "−0.3 to 0 eV": 0.2, "0 to 0.3 eV": 0.31, "0 to 1.5 eV": 0.49}, "shares_at_the_fermi_level_percent": {"Mo 4d": 70, "Ta 5d": 15, "C 2p": 7, "B 2p": 5, "the rest": 3}, "states_at_the_fermi_level_per_eV_per_atom_of_its_element": {"Ta 5d": 0.3, "Mo 4d": 0.47, "B 2p": 0.049, "C 2p": 0.069}}, "structure": {"cell": {"a": 3.093, "b": 3.117, "c": 17.464}, "sites": [["Ta", "2a", 0, 0, 0], ["Mo", "2a", 0, 0, 0.244], ["Mo", "2b", 0.5, 0, 0.3847], ["Mo", "2b", 0.5, 0, 0.6336], ["B", "2a", 0, 0, 0.8452], ["B", "2b", 0.5, 0, 0.7871], ["C", "2a", 0, 0, 0.1256], ["C", "2b", 0.5, 0, 0.5084]], "relaxed_in": "r²SCAN", "starting_structure": "a calculated one from the Materials Project"}, "ground_state": {"method": "r²SCAN", "program": "our DFT code", "energy_above_hull_meV_per_atom": 34, "magnetic_order": "none"}, "notes_on_the_results": {"notes": ["Part of Ta 5d lies far down, among the s bands, which pull its lower mark down to −10.5 eV, and can pull its centre too, which comes out at −4.66 eV, so neither is given as a value.", "Part of B 2p lies far down, among the s bands, which pull its lower mark down to −9.6 eV, so that isn't given as a value.", "Within 1.5 eV of the Fermi level the density of states, per eV and atom and averaged over about 0.1 eV, is highest (0.73) at +1.30 eV. Within 1.5 eV of the Fermi level it is lowest (0.20) at −0.20 eV."]}, "run_times": {"this_property": ["Our DFT code, r²SCAN single point with density of states (8 atoms, 1,584 k-points, 21×21×21 k-mesh for the density of states): 51 s on 16 vCPUs (AMD EPYC)."]}}